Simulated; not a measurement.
{"formula": "Ca2ScAg2", "space_group": "P4/mbm", "property": "optical response and colour of a metal", "method": {"name": "r²SCAN", "program": "dft", "known_error": "In our tests on 21 metals, its reflectance near 633 nm missed the measured one by 4 percentage points in the median, but by 19 to 28 in copper, TiN and AuAl₂, and in an earlier test by 38 in VN."}, "notes": ["The spectrum is that of independent particles, without local fields or spin–orbit coupling. The free electrons' damping isn't calculated, but taken as 0.1 eV. The transitions between bands are smeared by 0.1 eV, and their lifetimes, which would smooth peaks and dips, are left out.", "A reflectance is a flat surface's at normal incidence, and the colour is that of its mirror reflection in daylight. They and ε are means over polarisations. The film is free-standing and has that mean ε, and the sunlight is AM1.5G. The sphere is far smaller than the wavelength, and a value for a range is a mean over photon energy. The dip is the lowest clear local minimum from 390 to 750 nm, and its place is only rough.", "r²SCAN puts the filled d bands of Ag too high, so any transitions from them begin too low, in a true metal by some tenths of an eV.", "The lowest plasmon is taken as the first energy at which ε₁ rises through zero with an ε₂ under 2, or under 5 if that zero is sharp. The strongest peak of energy loss can lie far higher."], "structure": {"cell": {"a": 7.656, "c": 4.453}, "sites": [["Ca", "4g", 0.1706, 0.6706, 0], ["Sc", "2b", 0, 0, 0.5], ["Ag", "4h", 0.3693, 0.8693, 0.5]], "relaxed_in": "r²SCAN", "starting_structure": "a calculated one from the Alexandria database"}, "values": {"unscreened_plasma_energy_of_free_electrons_eV": 2.64, "least_unscreened_plasma_energy_over_polarisations_eV": 2.26, "polarisation_of_plasmon_and_onset": "along c", "lowest_plasmon_eV": 4.34, "interband_onset_eV": null, "width_of_clear_window_above_plasmon_eV": 0.0, "reflectance_percent": {"450 nm": 69, "550 nm": 66, "633 nm": 64, "650 nm": 64}, "permittivity_at_633_nm": {"ε1": -9.8, "ε2": 14}, "dip_in_reflectance": {"wavelength_nm": 690, "reflectance_percent": 63}, "interband_ε2": {"0.5 eV": 79, "0.75 eV": 53, "1 eV": 40, "1.25 eV": 29, "1.5 eV": 22, "2 eV": 14, "3 eV": 4.1, "5 eV": 2.8}, "plasmonic_quality_−ε1/ε2_at_633_nm": 0.68, "colour_CIELAB": {"L*": 85, "a*": -1, "b*": -2, "C*": 2}, "sunlight_absorbed_by_an_opaque_piece_percent": 33, "daylight_through_a_10_nm_film_percent": 32, "width_of_hyperbolic_range_eV": 0.0, "absorption_of_a_small_sphere_in_water_um2_per_um3": {"400 to 700 nm": 29, "700 to 1350 nm": 5.5}, "mean_interband_ε2_from_800_to_2500_nm": 42}, "ground_state": {"method": "r²SCAN", "program": "dft", "energy_above_hull_meV_per_atom": 86, "magnetic_order": "none"}, "notes_on_the_results": {"notes": ["The free electrons' plasma energy is 2.64 eV (2.3 across c and 3.3 along c). The plasmon is given for light polarised along c, where the crystal conducts best. With the transitions between bands, the lowest plasmon lies at 4.34 eV, where that polarisation's ε₁ rises through zero and ε₂, with the free electrons' part, is 1.8. By axis, the lowest plasmons are: none under 8 eV (a zero at 0.35 eV is too damped) across c and 4.34 eV along c.", "Up to 8 eV, the mean ε₂ of the transitions between bands has a local peak of 4.7 at 6.2 eV. For light polarised along c, the ε₂ of the transitions between bands is already over 1 at 0.3 eV, the lowest energy that is looked at, so no onset is given. It is over 1 at the plasmon, so no clear window, in which it would stay under 1, opens there.", "At 633 nm, by axis, ε is −12 + 15i across c and −5.1 + 12i along c. Depending on the polarisation, it reflects 68% across c and 56% along c, a contrast of 13 points by the unrounded values.", "Between 0.5 and 5 eV, a small sphere of it in water absorbs with its most prominent peak at 3.64 eV, where its cross-section for each volume is 135 μm² per μm³ and ε is −2.9 + 2.4i for the polarisation that absorbs most. The sphere's plasmon needs ε₁ near −3.5 and a small ε₂.", "From 6.13 eV to 6.39 eV, ε₁ is negative for one polarisation and positive for another, and that is the widest of several such stretches. But to count as hyperbolic it has to be larger in size than ε₂ in both, and no such range is 0.05 eV wide. Within that stretch it comes nearest at 6.24 eV, where ε is −0.66 + 4.6i across c and 0.69 + 4.8i along c."]}, "run_times": {"this_property": ["r²SCAN single point with independent-particle optics (10 atoms, 216 k-points, 172 bands, k·p interpolation between the k-points): 98 s on 4 vCPUs (AMD EPYC)."]}}